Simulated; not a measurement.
{"formula": "K3NaSn3Se8", "space_group": "P4/nbm", "property": "the gap and the moments in a hybrid functional", "method": {"name": "a hybrid functional, starting from the crystal as relaxed in r²SCAN+rVV10", "program": "dft", "settings": {"hybrid": "PBE0"}, "run_in": "PBE0", "as_run": ["The DFT code calculated the crystal as relaxed in r²SCAN+rVV10, with no atom moved, in PBE0, which has 25% exact exchange at every range, with the rest of exchange and correlation from PBE."], "in_general": "Bands and any moments are made self-consistent in the hybrid from the ground state's magnetic order, with atoms held and without spin–orbit coupling. The less a crystal screens, the more exact exchange it needs. In our tests against 125 nonmagnetic solids' measured gaps, HSE06 was mostly nearer where PBE0 gave under 5 eV, which averaged 0.5 too wide. PBE0 was nearer above. Beyond 6.5 eV both fell short. The DFT code gives the levels and the moments, and our own scripts find the band edges among them."}, "notes": ["The DFT code calculated the crystal as relaxed in r²SCAN+rVV10, with no atom moved, in PBE0, which has 25% exact exchange at every range, with the rest of exchange and correlation from PBE."], "values": {"band_gap_by_PBE0_in_eV": 3.07}, "structure": {"origin_choice": 2, "cell": {"a": 8.1, "c": 13.712}, "sites": [["K", "2a", 0.25, 0.25, 0], ["K", "4g", 0.25, 0.25, 0.2743], ["Na", "2c", 0.75, 0.25, 0], ["Sn", "2d", 0.75, 0.25, 0.5], ["Sn", "4h", 0.75, 0.25, 0.2445], ["Se", "8m", 0.0671, 0.9329, 0.145], ["Se", "8m", 0.0837, 0.9163, 0.6232]], "relaxed_in": "r²SCAN+rVV10", "starting_structure": "a measured one from the Crystallography Open Database"}, "notes_on_the_results": {"notes": ["Band gap (PBE0): 3.07 eV, direct, at Γ. r²SCAN+rVV10's own gap is 1.84 eV, and direct."]}, "run_times": {"this_calculation": ["PBE0 single point with band energies (30 atoms, 18 k-points, bands at 5 k-points): 83 s on 32 vCPUs (AMD EPYC)."]}}